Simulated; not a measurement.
{"formula": "TmNi2B2C", "space_group": "I4/mmm", "property": "sound speeds, the Debye temperature, and rough estimates of the thermal conductivity", "method": {"name": "Christoffel's equation for sound, starting from the crystal as relaxed in BLYP", "program": "dft", "run_in": "BLYP", "by_quantity": ["Debye temperature, longitudinal speed of sound, transverse speed of sound: BLYP, from the elastic constants"], "in_general": "The elastic constants, from strained cells in the ground state's own method, give the speeds and the Debye temperature. Cahill's model gives the conductivity of a glass, and Slack's formula a rough one for the crystal, with no scattering calculated and the anharmonicity guessed from Poisson's ratio. In our test on 51 measured crystals, with r²SCAN's elastic constants, Slack's was typically off by a factor of 2.6, either way. The ground state's own program gives the stresses. Our own scripts fit the elastic constants to them, and apply the published formulas.", "caveats": ["Our PAW files hold the 4f electrons of Tm in the core, as those of a trivalent ion, so its 4f moments and levels are left out unless a method treats that shell by name."]}, "structure": {"cell": {"a": 3.543, "c": 10.594}, "sites": [["Tm", "2a", 0, 0, 0], ["Ni", "4d", 0, 0.5, 0.25], ["B", "4e", 0, 0, 0.3595], ["C", "2b", 0, 0, 0.5]], "relaxed_in": "BLYP", "starting_structure": "a calculated one from the Materials Project"}, "values": {"longitudinal_sound_speed_of_a_polycrystal_in_km/s": 5.71, "shear_sound_speed_of_a_polycrystal_in_km/s": 2.91, "Debye_mean_of_the_sound_speeds_in_km/s": 3.23, "highest_sound_speed_in_any_direction_in_km/s": 6.23, "lowest_sound_speed_in_any_direction_in_km/s": 2.55, "acoustic_impedance_of_a_polycrystal_in_MRayl": 45.6, "Debye_temperature_from_the_elastic_constants_in_K": 432, "least_lattice_thermal_conductivity_at_300_K_by_Cahill's_model_in_W/(m_K)": 1.11, "lattice_thermal_conductivity_at_300_K_by_Slack's_formula_in_W/(m_K)": null}, "notes_on_the_results": {"notes": ["Sound, from the elastic constants by the DFT code's BLYP: in a polycrystal 5.71 km/s lengthwise and 2.91 in shear, from a bulk modulus of 170 GPa, a shear modulus of 67.7 GPa and a density of 7.99 g/cm³. Its acoustic impedance is 45.6 MRayl.", "The three waves' speeds in km/s are 5.66, 3.80 and 2.55 along a; 5.76, 2.55 and 2.55 along c. Over all directions they range from 2.55 to 6.23.", "Debye temperature: 432 K, from a mean speed of 3.23 km/s, which is over the single crystal's directions and weights the slowest waves most.", "Cahill's model gives 1.11 W/(m K) at 300 K for the conductivity that its lattice would have as a glass, which is roughly the least that it could have.", "In BLYP it is a metal, whose electrons carry and scatter heat, so Slack's estimate is left out."]}, "run_times": {"this_calculation": ["BLYP relaxation in a fixed cell for the elastic constants, 4 runs (6 atoms, 19×19×19 k-mesh, 4 steps): 31 s to 1.9 min each on 16 vCPUs, summing to 3.5 min."]}}